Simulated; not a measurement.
{"formula": "RbAgSe4", "space_group": "P2_12_12_1", "property": "point defect", "of": {"defect": "Br on Se's site", "site": ["Se", "4a", 0.1917, 0.8617, 0.1034]}, "method": {"name": "DD-RSH-CAM supercell at one k-point, with the atoms held where r²SCAN+rVV10 left them after a search in PBEsol, and corrected for its size", "program": "VASP 6.6.1, with our DFT code for the band gap and the permittivities, and pydefect 0.10.1 for the correction", "known_error": "Seventeen donors' levels were 0.19 eV from measured ones on average, but the six deeper than 0.1 eV were 0.4 off and the worst 1.7."}, "notes": ["Charges from +1 to −1 were calculated, in a supercell of 48 atoms whose images lie 10.6 Å apart. There, at one mean-value k-point, away from Γ, VASP relaxed 13 defect structures with PBEsol, and then, with r²SCAN+rVV10, the best at each charge that the defect held. A relaxation stops, often at its first step in the second functional, once it is predicted to gain under 4 meV more in the first or 8 meV in the second, and that gain is counted. One that runs out of steps may have up to 50 meV left. The size correction (after Kumagai and Oba) uses a static permittivity of 8.6 to 9.8 by axis. Of three sites it is on the one that is lowest at a charge of +1, by 0.49 and 0.80 eV in PBEsol. Its other charges were started only there, and on another site its levels may differ. Of the four sites that Se has, only three were calculated.", "Only the nearest neighbours are listed, so longer bonds may be left out.", "The remaining notes are on the crystal's structure and ground state.", "r²SCAN+rVV10 puts Cu's and Ag's filled d levels too high, so such a compound's gap is typically 0.6 to 1.1 eV too narrow, and can close."], "caution": "Some of these results are doubtful; see the notes after them.", "structure": {"cell": {"a": 5.765, "b": 8.852, "c": 13.274}, "sites": [["Rb", "4a", 0.1654, 0.055, 0.3388], ["Ag", "4a", 0.0353, 0.1349, 0.0661], ["Se", "4a", 0.0873, 0.5799, 0.9227], ["Se", "4a", 0.1301, 0.6825, 0.6153], ["Se", "4a", 0.135, 0.3626, 0.8168], ["Se", "4a", 0.1917, 0.8617, 0.1034]], "relaxed_in": "r²SCAN+rVV10", "starting_structure": "a measured one from the Crystallography Open Database"}, "values": {"host_band_gap_eV": 2.29, "stable_charges": [1, 0, -1], "transition_levels": [{"charges": "+1/0", "above_valence_band_eV": 0.75, "below_conduction_band_eV": 1.55}, {"charges": "0/-1", "above_valence_band_eV": 1.17, "below_conduction_band_eV": 1.13}]}, "ground_state": {"method": "r²SCAN+rVV10", "program": "our DFT code", "energy_above_hull_meV_per_atom": 0, "magnetic_order": "none"}, "notes_on_the_results": {"notes": ["VASP then ran DD-RSH-CAM on three of the defect's structures and on the perfect cell, with the atoms held. Those are the states that were stable in r²SCAN or might become so, and the hybrid hasn't tested any other charge. The valence-band top is the perfect cell's highest level, moved by r²SCAN's step from its k-point to the true top, and the gap of 2.3 eV is DD-RSH-CAM's by our DFT code. DD-RSH-CAM's share of exact exchange falls from 100% at short range to 15% at long range, which is the inverse of the crystal's electronic permittivity, and is half way between at 0.4 Å.", "As the Fermi level rises through the gap, the defect's charge goes from +1 to 0, then −1. (+1/0) lies 0.75 eV above the valence-band top and 1.55 eV below the conduction-band bottom. (0/−1) lies 1.17 eV above the valence-band top and 1.13 eV below the conduction-band bottom.", "Counting from the valence-band top, the study from r²SCAN+rVV10's energies, in HSE06's gap of 1.9 eV, has (+1/0) at 0.69 eV; (0/−1) at 0.97 eV. That puts (+1/0) 1.26 eV and (0/−1) 0.97 eV below HSE06's conduction-band bottom.", "At a charge of +1, it has 1 Ag at 2.82 Å, 2 Se at 2.96 to 3.39 Å and 1 Rb at 3.44 Å, where Se had 2 Se at 2.36 to 3.54 Å, 1 Ag at 2.63 Å and 1 Rb at 3.49 Å. At a charge of 0, with one unpaired electron and 44% of the atoms' spin on one Se, it has 1 Ag at 2.82 Å, 2 Se at 3.17 to 3.26 Å and 1 Rb at 3.38 Å, where Se had 1 Se at 2.36 Å, 1 Ag at 2.63 Å and 1 Rb at 3.49 Å. At a charge of −1, it has 1 Ag at 2.79 Å, 2 Se at 3.25 to 3.34 Å and 2 Rb at 3.27 to 3.39 Å, where Se had 1 Se at 2.36 Å, 1 Ag at 2.63 Å and 1 Rb at 3.57 Å, and lies 0.4 Å off the site, and one Se atom has moved 0.9 Å away from the defect's site.", "At a charge of −1, DD-RSH-CAM leaves a force of 1.2 eV/Å, net of any in the perfect cell, on an atom, so that state might gain up to some tenths of an eV by relaxing."]}, "run_times": {"this_property": ["Our DFT code, r²SCAN DFPT permittivity and Born charges with their ground state (24 atoms, 36 k-points, further k-points of its own for the field's response): 2.2 min on 16 vCPUs (AMD EPYC).", "Our DFT code, RPA@r²SCAN dielectric matrix at one q-point with its ground state (24 atoms, 2 k-points, 2,826 empty bands, 100 eV screening cutoff): 3.9 min on 16 vCPUs (AMD EPYC).", "Our DFT code, DD-RSH-CAM single point (24 atoms, 16 k-points): 4.1 min on 32 vCPUs (AMD EPYC).", "Our DFT code, DD-RSH-CAM's screened stand-in single point with band energies (24 atoms, 16 k-points, bands at 3 k-points): 5.9 min on 32 vCPUs (AMD EPYC).", "Our DFT code, r²SCAN single point (24 atoms, 16 k-points): 30 s on 4 vCPUs (AMD EPYC).", "Our DFT code, r²SCAN single point (24 atoms, 60 k-points): 22 s on 16 vCPUs (AMD EPYC).", "Our DFT code, r²SCAN single point with band energies, 2 runs (24 atoms, 16 k-points): 21 s (bands at 21 k-points) and 38 s (bands at 43 k-points) on 16 vCPUs (AMD EPYC).", "Our DFT code, r²SCAN single point with band energies, 2 runs (24 atoms): 36 s (16 k-points, bands at 6 k-points) and 49 s (32 k-points, bands at 4 k-points) on 4 vCPUs (AMD EPYC).", "Our DFT code, HSE06 single point with band energies (24 atoms, 16 k-points, bands at 3 k-points): 4.8 min on 32 vCPUs (AMD EPYC).", "Our DFT code, r²SCAN DFPT Γ-point phonons, permittivity and Born charges with their ground state (24 atoms, 36 k-points, further k-points of its own for the field's response): 6.9 min on 16 vCPUs (AMD EPYC).", "pydefect, finite-size charge corrections, 14 runs: 2 to 3 s each on 4 vCPUs, summing to 29 s.", "Its runs, timed or not, include those on the perfect crystal, and the semilocal search for the defect's structures."]}}